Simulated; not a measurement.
{"formula": "C14H17N3O4", "space_group": "P-1", "property": "spin–orbit splittings at the band edges", "method": {"name": "r²SCAN with spin–orbit coupling", "program": "dft", "known_error": "In our tests on 11 semiconductors with no atom heavier than tellurium, r²SCAN's split-off energies were typically 5% under the measured ones (in Carrier and Wei, arXiv:cond-mat/0403409), while its gaps are usually too narrow, and its spin splittings have had only one test against measurement (Sakano et al., arXiv:1205.3005)."}, "notes": ["The bands, and so the gap, were made self-consistent with spin–orbit coupling, with no atom moved.", "The crystal has an inversion, which with time reversal keeps every level twofold, so no band's spins are split.", "Coordinates of k are in the reciprocal axes of the conventional cell.", "The remaining notes are on the crystal's structure and ground state.", "In a crystal of molecules, the gap in r²SCAN+rVV10 was typically 35 to 45% narrower than by G₀W₀ in our tests."], "structure": {"cell": {"a": 7.137, "b": 9.502, "c": 10.129, "alpha": 91.92, "beta": 98.77, "gamma": 107.67}, "sites": [["C", "2i", 0.0578, 0.1831, 0.2236], ["C", "2i", 0.0658, 0.3005, 0.1434], ["C", "2i", 0.0771, 0.9718, 0.8146], ["C", "2i", 0.1731, 0.466, 0.6983], ["C", "2i", 0.1811, 0.2129, 0.3486], ["C", "2i", 0.1931, 0.4403, 0.1921], ["C", "2i", 0.2073, 0.5972, 0.6357], ["C", "2i", 0.2548, 0.4646, 0.8321], ["C", "2i", 0.2741, 0.8716, 0.5234], ["C", "2i", 0.3061, 0.3563, 0.3875], ["C", "2i", 0.3266, 0.7299, 0.7076], ["C", "2i", 0.3774, 0.596, 0.9019], ["C", "2i", 0.4184, 0.7295, 0.8415], ["C", "2i", 0.4426, 0.1341, 0.0914], ["H", "2i", 0.0238, 0.7119, 0.9553], ["H", "2i", 0.081, 0.3626, 0.642], ["H", "2i", 0.1219, 0.8351, 0.2081], ["H", "2i", 0.1115, 0.8339, 0.5133], ["H", "2i", 0.1441, 0.596, 0.5315], ["H", "2i", 0.1785, 0.1254, 0.4145], ["H", "2i", 0.1974, 0.5343, 0.1333], ["H", "2i", 0.2002, 0.9089, 0.995], ["H", "2i", 0.2253, 0.3612, 0.8794], ["H", "2i", 0.3244, 0.7991, 0.2096], ["H", "2i", 0.3235, 0.8077, 0.4522], ["H", "2i", 0.3257, 0.9884, 0.5068], ["H", "2i", 0.4044, 0.3807, 0.4838], ["H", "2i", 0.3478, 0.2013, 0.7278], ["H", "2i", 0.4276, 0.0343, 0.144], ["H", "2i", 0.4463, 0.599, 1.0053], ["H", "2i", 0.4834, 0.6632, 0.3124], ["O", "2i", 0.0726, 0.0736, 0.7417], ["O", "2i", 0.2021, 0.8032, 0.1514], ["O", "2i", 0.3647, 0.8636, 0.6574], ["O", "2i", 0.471, 0.2286, 0.6912], ["N", "2i", 0.2037, 0.9924, 0.9323], ["N", "2i", 0.3129, 0.4693, 0.3114], ["N", "2i", 0.3328, 0.1301, 0.9767]], "relaxed_in": "r²SCAN+rVV10", "starting_structure": "a measured one from the Crystallography Open Database"}, "values": {"r²SCAN_gap_without_the_coupling_eV": 2.34, "r²SCAN_gap_with_the_coupling_eV": 2.34, "valence_top_at": "near k = (−0.5, 0.08, 0.5)", "conduction_bottom_at": "near k = (0.04, −0.42, 0.38)", "valence_spin_splitting_meV": 0, "valence_spin_splitting_coefficient_α_eV_Å": 0, "conduction_spin_splitting_meV": 0, "conduction_spin_splitting_coefficient_α_eV_Å": 0}, "ground_state": {"method": "r²SCAN+rVV10", "program": "dft", "energy_above_hull_meV_per_atom": 213, "magnetic_order": "none"}, "notes_on_the_results": {"notes": ["Without the coupling, neither edge is a threefold level that lies clear of the other bands, so no split-off energy is given.", "The remaining notes are on the crystal's structure and ground state.", "Its volume ends 9% smaller than in the measured structure from which it began. The calculation leaves out thermal and zero-point expansion."]}, "run_times": {"this_property": ["r²SCAN single point, 2 runs (76 atoms): 14 s (18 k-points) and 40 s (72 k-points) on 16 vCPUs (Intel Xeon).", "r²SCAN single point with band energies, 2 runs (76 atoms, 18 k-points): 28 s (bands at 54 k-points) and 55 s (bands at 81 k-points) on 16 vCPUs.", "r²SCAN+SOC single point with band energies (76 atoms, 18 k-points, with a search for the band edges over many further k-points): 45 s on 16 vCPUs (Intel Xeon).", "Together these used 49 vCPU-minutes."]}}